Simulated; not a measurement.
{"formula": "Y2HfSe5", "space_group": "Pnma", "property": "relaxed structure and formation energy", "method": {"name": "r²SCAN", "program": "dft", "known_error": "On compounds other than oxides and halides in our tests, it missed measured formation enthalpies by 0.06 eV per atom and volumes by 1.6% on average. Its competing phases and elements may have used any of our builds. Put on one zero, their energies agreed within 0.13 meV per atom in nine of ten, but about one magnetic run in fifty ended in another state."}, "notes": ["A learned potential took the relaxation's first steps, and DFT finished it. No distortion of lower symmetry was looked for, except any that an order of spins or orbitals brings, so the crystal may be unstable against one.", "The values with spin–orbit coupling rest on a further run, with no atom moved. All the others leave it out.", "The hull is built from a list of measured and predicted phases of these elements, in the same method. Most of those were relaxed by a learned potential and then loosely by DFT, which in a few left the potential's cell as it was.", "In our tests the cohesive energies of 22 transition metals missed by 0.4 eV per atom on average, and a compound carries its elements' errors in proportion.", "A label such as Se1 counts that element's sites, in the structure's order.", "The formation energy is relative to hcp Y (ferromagnetic in r²SCAN, unlike the real metal; the moments lower that metal by about 40 meV per Y atom), hcp Hf and trigonal Se.", "Our list of phases has no other structure of this formula, so none was compared.", "The gap in r²SCAN is typically 20 to 30% too narrow, by our tests.", "With spin–orbit coupling a gap in r²SCAN is usually too narrow, so it needn't be nearer the real one than the gap without."], "caution": "Some of these results are doubtful; see the notes after them.", "values": {"formation_energy_eV_per_atom": -1.898, "energy_above_hull_meV_per_atom": 58, "cohesive_energy_eV_per_atom": 5.3, "band_gap_eV": 1.25, "gap_is_direct": true, "least_direct_gap_eV": 1.25, "density_g_per_cm3": 6.69, "volume_Å3_per_atom": 23.3, "magnetic_order": "none", "formation_energy_with_spin_orbit_eV_per_atom": -1.896, "band_gap_with_spin_orbit_eV": 1.14, "least_direct_gap_with_spin_orbit_eV": 1.14, "dimensions_of_bonding": 3, "is_polar": false, "nearest_neighbours_Å": {"Hf–Se": 2.63, "Y–Se": 2.94}, "neighbours": {"Y": "8 Se at 2.94 to 3.13 Å", "Hf": "7 Se at 2.63 to 2.83 Å", "Se1": "1 Hf at 2.71 Å and 4 Y (2 at 2.94 and 2 at 2.98 Å)", "Se2": "1 Hf at 2.83 Å and 4 Y (2 at 2.99 and 2 at 3.13 Å)", "Se3": "1 Hf at 2.82 Å and 4 Y (2 at 2.99 and 2 at 3.02 Å)", "Se4": "2 Hf at 2.63 and 2.77 Å and 2 Y at 2.94 and 2.96 Å"}, "shortest_distances_of_other_pairs_Å": {"Y–Y": 3.96}, "lowest_mixture_of_other_formulas": [{"formula": "Y2Se3", "space_group": "Fddd", "share_of_atoms": 0.625, "formation_energy_eV_per_atom": -2.198, "structure_is_from": "the Materials Project"}, {"formula": "HfSe2", "space_group": "P-3m1", "share_of_atoms": 0.375, "formation_energy_eV_per_atom": -1.554, "structure_is_from": "the Materials Project"}], "energy_above_that_mixture_meV_per_atom": 58}, "structure": {"cell": {"a": 12.139, "b": 8.064, "c": 7.615}, "sites": [["Y", "8d", 0.1798, 0.0042, 0.0203], ["Hf", "4c", 0.4955, 0.25, 0.0767], ["Se", "4c", 0.2071, 0.25, 0.3097], ["Se", "4c", 0.3211, 0.25, 0.8304], ["Se", "4c", 0.4965, 0.25, 0.4474], ["Se", "8d", 0.0945, 0.0363, 0.66]], "relaxed_in": "r²SCAN", "before_relaxation": {"source": "a guess, made by putting other elements into another crystal's structure, and relaxing or resizing it with learned potentials", "space_group": "Pnma", "cell": {"a": 12.11, "b": 8.062, "c": 7.613}, "sites": [["Y", "8d", 0.1785, 0.0037, 0.0228], ["Hf", "4c", 0.4942, 0.25, 0.0747], ["Se", "4c", 0.2058, 0.25, 0.3108], ["Se", "4c", 0.3204, 0.25, 0.8311], ["Se", "4c", 0.4959, 0.25, 0.4467], ["Se", "8d", 0.0945, 0.0362, 0.6604]]}}, "notes_on_the_results": {"notes": ["Through its 8 Se, Y shares faces with 4 Y, edges with 1 Y and 4 Hf, and corners with 6 Y and 2 Hf. Through its 7 Se, Hf shares edges with 8 Y and 2 Hf, and corners with 4 Y.", "The relaxed crystal is itself among the listed phases, one built by analogy with a form of Ce₂HfSe₅.", "No moments survive from a start with parallel spins.", "The band gap is direct, at Γ.", "Its band edges weren't searched for again with spin–orbit coupling, so its gap with that may be too wide."]}, "run_times": {"relaxation_and_ground_state": ["The learned potential PET-MAD, first guess at the structure, which DFT may not use (32 atoms): 13 s on 4 vCPUs (AMD EPYC).", "r²SCAN single point, 2 runs (32 atoms): 28 s (18 k-points, spin-polarised) and 31 s (75 k-points) on 16 vCPUs (Intel Xeon).", "r²SCAN single point (32 atoms, 8 k-points): 27 s on 4 vCPUs (Intel Xeon).", "r²SCAN relaxation (32 atoms, 18 k-points, 5 steps): 22 s on 16 vCPUs (Intel Xeon).", "r²SCAN single point with band energies, 2 runs (32 atoms, 18 k-points): 7 s (bands at 5 k-points) and 24 s (bands at 60 k-points) on 16 vCPUs (AMD EPYC).", "r²SCAN+SOC single point with band energies (32 atoms, 8 k-points, bands at 12 k-points): 70 s on 16 vCPUs (Intel Xeon).", "Together these used 51 vCPU-minutes."]}}